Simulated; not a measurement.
{"formula": "CuAuBr4", "space_group": "C2/c", "property": "electric field gradients and quadrupole couplings", "method": {"name": "r²SCAN+rVV10", "program": "dft", "known_error": "These runs use's own PAW data, which differ from the ground state's."}, "notes": ["The gradients are for atoms at rest. Vzz is the tensor's principal value of largest size. A coupling is the size of eQVzz/h, for the isotope's tabulated quadrupole moment Q (Stone, IAEA, INDC(NDS)-0833, 2021). A site's number counts its element's sites in the structure's order.", "Spin–orbit coupling is left out, which can move the gradients at and beside Au. In our tests it moved some heavy elements' by next to nothing, and Bi's in Bi₂Se₃ by over half.", "The remaining notes are on the crystal's structure and ground state.", "r²SCAN binds monovalent Cu in halides too weakly against divalent Cu and the metal, by 0.3 to 0.5 eV for each Cu atom in our tests against measurement. So it makes the real CuCl, CuBr and CuI unstable, and halides with less Cu too stable.", "r²SCAN+rVV10 puts Cu's and Ag's filled d levels too high, so such a compound's gap is typically 1 to 2 eV too narrow, and can close."], "caution": "Some of these results are doubtful; see the notes after them.", "values": {"sites": {"Cu": {"Vzz_1e21_V_per_m2": 2.45, "asymmetry": 0.04, "isotope": "63Cu", "quadrupole_coupling_size_MHz": 13.0, "highest_NQR_line_MHz": 6.51}, "Au": {"Vzz_1e21_V_per_m2": -3.72, "asymmetry": 0.91, "Vzz_axis": "towards a neighbouring Br", "isotope": "197Au", "quadrupole_coupling_size_MHz": 49.2, "highest_NQR_line_MHz": 27.8}, "Br1": {"Vzz_1e21_V_per_m2": 49.1, "asymmetry": 0.46, "isotope": "79Br", "quadrupole_coupling_size_MHz": 366, "highest_NQR_line_MHz": 190}, "Br2": {"Vzz_1e21_V_per_m2": 48.8, "asymmetry": 0.62, "isotope": "79Br", "quadrupole_coupling_size_MHz": 364, "highest_NQR_line_MHz": 193}}}, "structure": {"cell": {"a": 12.936, "b": 4.172, "c": 12.971, "beta": 109.7}, "sites": [["Cu", "4e", 0, 0.4366, 0.25], ["Au", "4a", 0, 0, 0], ["Br", "8f", 0.1171, 0.3377, 0.6546], ["Br", "8f", 0.125, 0.1194, 0.3967]], "relaxed_in": "r²SCAN+rVV10", "starting_structure": "a calculated one, made by putting other elements into a structure from the Materials Project or the Crystallography Open Database and relaxing it with the learned potential PET-OMat"}, "ground_state": {"method": "r²SCAN+rVV10", "program": "dft", "energy_above_hull_meV_per_atom": 28, "magnetic_order": "none"}, "notes_on_the_results": {"notes": ["By Löwdin's projections in the DFT code, Au's d orbitals hold 9.42 electrons, and dxy + dx²−y² − (dxz + dyz)/2 − dz² is +0.23, with z along the axis of Vzz. These counts move charge from anions to cations, so they compare only between sites with like neighbours, and to about 0.03 electron. A positive imbalance makes Vzz more positive, but uneven p orbitals, which aren't counted, often outweigh it.", "The gradient at Au is less sure than the known error says. Those of linear gold(I) were 11 to 38% too small, and those of square-planar gold(III) up to 1.9 mm/s off, most of all where the measured one is near zero.", "Where the asymmetry is near 1, Vzz's sign and axis say little.", "The remaining notes are on the crystal's structure and ground state.", "Another structure of this formula, one from Alexandria in space group C2/c too but with its atoms arranged differently, lies 13 meV per atom below the crystal."]}, "run_times": {"this_property": ["r²SCAN+rVV10 single point with electric field gradients (12 atoms, 576 k-points): 97 s on 4 vCPUs (Intel Xeon).", "r²SCAN+rVV10 single point with electric field gradients on a coarser k-mesh as a check (12 atoms, 288 k-points): 72 s on 4 vCPUs (Intel Xeon).", "r²SCAN+rVV10 single point (12 atoms, 288 k-points): 31 s on 16 vCPUs (Intel Xeon).", "Together these used 20 vCPU-minutes."]}}